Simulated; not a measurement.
{"formula": "CrFe2Ni", "space_group": "Cmm2", "property": "plasma frequency and Fermi velocity", "method": {"name": "r²SCAN", "program": "The DFT code and BoltzTraP2 26.3.1", "known_error": "In our tests on 28 metals, its plasma frequencies missed the measured ones by 13% in the median and were mostly too high, most of all in the magnets Fe and FeSn, at 1.7 and 2.6 times the measured."}, "notes": ["BoltzTraP2 interpolated the bands from 704 irreducible k-points. The sums over the Fermi surface are at 300 K, without spin–orbit coupling. The plasma frequency is Drude's, unscreened. All electrons are taken to have one mean free path λ, which isn't calculated. Correlations that make electrons heavier are left out.", "These are the figures of the magnetic order that is given, and can change much with that order.", "The remaining notes are on the crystal's structure and ground state.", "r²SCAN puts the magnetic metals Cr, Fe and Co too low in energy beside many of their compounds, so one that has been made can seem unstable, most of all where that element is among its competing phases.", "r²SCAN can give a metal moments that are too large, or that the real one lacks, and can choose the wrong order."], "caution": "The crystal's structure or ground state is in some doubt; see the notes after the results.", "values": {"plasma_frequency_eV": 4.72, "rms_fermi_velocity_1e5_m_per_s": 3.63, "resistivity_times_mean_free_path_1e-16_ohm_m2": 9.24, "lowest_plasma_frequency_eV": 3.71, "highest_plasma_frequency_eV": 5.3, "resistivity_times_mean_free_path_along_best_axis_1e-16_ohm_m2": 7.63, "resistivity_times_mean_free_path_along_worst_axis_1e-16_ohm_m2": 14.9, "spin_polarisation_of_current_percent": 38}, "structure": {"cell": {"a": 3.014, "b": 3.829, "c": 7.829}, "sites": [["Cr", "2a", 0, 0, 0], ["Fe", "2a", 0, 0, 0.488], ["Fe", "2b", 0, 0.5, 0.743], ["Ni", "2b", 0, 0.5, 0.2421]], "relaxed_in": "r²SCAN", "starting_structure": "a calculated one from the Alexandria database"}, "ground_state": {"method": "r²SCAN", "program": "dft", "energy_above_hull_meV_per_atom": 189, "magnetic_order": "ferrimagnetic"}, "notes_on_the_results": {"notes": ["The plasma frequency is 5.30 eV along b, 4.99 along a and 3.71 along c, with a root mean square of 4.72.", "The resistivity times λ is 7.63 × 10⁻¹⁶ Ω m² along b, 7.91 along a and 14.9 along c, with a harmonic mean of 9.24.", "The mean plasma frequency is 3.92 eV for the majority spin and 2.63 eV for the minority spin, which add in squares. In these sums the two spins have 0.29 and 0.44 states per eV and atom, with root-mean-square velocities of 4.77 and 2.61 × 10⁵ m/s. With one relaxation time, the current's spin polarisation is 38%, in favour of the majority spin.", "The remaining notes are on the crystal's structure and ground state.", "Another structure of this formula, one from Alexandria in space group I4/mmm, lies 99 meV per atom below the crystal."]}, "run_times": {"this_property": ["r²SCAN single point with band energies, 3 runs (4 atoms, 4,608 k-points, spin-polarised): from 14 s (bands at 320 k-points) to 39 s (bands at 290 k-points) on 16 vCPUs, summing to 85 s.", "BoltzTraP2, band interpolation and Boltzmann transport, 2 runs (4 atoms, 13 bands): 11 s (290 irreducible k-points) and 13 s (704 irreducible k-points) on 4 vCPUs (AMD EPYC).", "Together these used 24 vCPU-minutes."]}}